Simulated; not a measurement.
{"series": "Fluorite oxides with 1 Ca on cation sites and 1 anion vacancy, in a cell of 32 formula units, as a (111) film at -2% strain", "what_changes": "the host", "about": "These values are gathered from the members' own records, and the series may have further members that aren't given here. A pair of members is compared in the methods that have both. The methods disagree on it if two put it in opposite orders, each by more than any stated margin, and it's otherwise too close to tell if one is within that margin. Signs are counted likewise. A percentage is null where the mean size is within the margin. Agreement between methods doesn't show that they're right.", "quantities": [{"quantity": "the tetragonal (P4₂/nmc) phase's energy over that of the polar phase in the film's named orientation, in meV per formula unit", "methods_and_checks": ["DFT, from structures that the learned potential PET-MAD proposed. Each semilocal functional has its own relaxations, and any other method is a single point on those of r²SCAN+rVV10. A film is a bulk cell, strained from its own composition's stress-free polar phase. This phase takes its lowest orientation on that plane in r²SCAN+rVV10, while the polar one that it's set against isn't turned. The other methods mostly keep that orientation, which needn't be their lowest. The nearest checks against measurements follow, for r²SCAN+rVV10. The tetragonal phase's energy over the monoclinic's at 0 K, against the heats of that change in hot HfO2 and ZrO2: 28% too high on 2 values (mark 30%); the change is 98% off. This missed our marks. Whether the dopants with which one lab found a high remanent polarisation (Y, La, Sr, Ba, Nd, Sm and Er) favour polar over monoclinic HfO2, at 6.25%, more than those with a low one (Al, Ga, In, Mg, Co and Ni): 42 of 42 pairs go the right way. This met our marks. The order within either group wasn't tested. Which way HfO2's phases move with more Y, Sr, Ba, Mg or Ce, against experiment: 5 of 6 go the right way. This met our marks. The wrong one is Mg's."], "members": [{"member": "Hf0.5Zr0.5O2", "note": "Its own record lists a doubt. The cell that is listed as tetragonal is so only on average. It has distorted with the cell's own period, and only 37% of the Hf and Zr that could have eight bonds keep them. An undistorted tetragonal phase would lie higher.", "r²SCAN": 15.5, "PBEsol": 10.6, "LDA": 1.5, "HSE06": 11.0}, {"member": "HfO2", "note": "Its own record lists a doubt. The cell that is listed as tetragonal is so only on average. It has distorted with the cell's own period, and only 18% of the Hf and Zr that could have eight bonds keep them. An undistorted tetragonal phase would lie higher. In PBEsol, the tetragonal phase distorted past our own limits for counting it as that phase.", "r²SCAN+rVV10": 26.6, "r²SCAN": 20.2, "LDA": 22.2, "HSE06": 2.8}, {"member": "ZrO2", "r²SCAN+rVV10": -8.6, "r²SCAN": -4.1, "PBEsol": -7.9, "LDA": -26.5, "HSE06": -2.9}]}, {"quantity": "the best-oriented polar phase's energy over that of the polar phase in the film's named orientation, in meV per formula unit", "methods_and_checks": ["DFT, from structures that the learned potential PET-MAD proposed. Each semilocal functional has its own relaxations, and any other method is a single point on those of r²SCAN+rVV10. A film is a bulk cell, strained from its own composition's stress-free polar phase. This phase takes its lowest orientation on that plane in r²SCAN+rVV10, while the polar one that it's set against isn't turned. The other methods mostly keep that orientation, which needn't be their lowest. The nearest checks against measurements follow, for r²SCAN+rVV10. The tetragonal phase's energy over the monoclinic's at 0 K, against the heats of that change in hot HfO2 and ZrO2: 28% too high on 2 values (mark 30%); the change is 98% off. This missed our marks. Whether the dopants with which one lab found a high remanent polarisation (Y, La, Sr, Ba, Nd, Sm and Er) favour polar over monoclinic HfO2, at 6.25%, more than those with a low one (Al, Ga, In, Mg, Co and Ni): 42 of 42 pairs go the right way. This met our marks. The order within either group wasn't tested. Which way HfO2's phases move with more Y, Sr, Ba, Mg or Ce, against experiment: 5 of 6 go the right way. This met our marks. The wrong one is Mg's."], "members": [{"member": "Hf0.5Zr0.5O2", "r²SCAN+rVV10": 0.0, "r²SCAN": 0.0, "PBEsol": 0.0, "LDA": 0.0, "HSE06": 0.0}, {"member": "HfO2", "r²SCAN+rVV10": 0.0, "r²SCAN": 0.0, "PBEsol": 0.0, "LDA": 0.0, "HSE06": 0.0}, {"member": "ZrO2", "r²SCAN+rVV10": 0.0, "r²SCAN": 0.0, "PBEsol": 0.0, "LDA": 0.0, "HSE06": 0.0}], "agreement": {"margin": 2.0, "all methods": {"on_each_member's_sign": {"agree": 0, "disagree": 0, "too_close_to_tell": 3}, "on_each_pair's_order": {"agree": 0, "disagree": 0, "too_close_to_tell": 3}}, "r²SCAN against r²SCAN+rVV10": {"on_each_member's_sign": {"agree": 0, "disagree": 0, "too_close_to_tell": 3}, "on_each_pair's_order": {"agree": 0, "disagree": 0, "too_close_to_tell": 3}, "mean_difference": 0.0, "mean_absolute_difference_as_percent_of_the_mean_size": null, "mean_absolute_difference_in_changes_between_members_as_percent_of_their_mean_size": null}, "PBEsol against r²SCAN+rVV10": {"on_each_member's_sign": {"agree": 0, "disagree": 0, "too_close_to_tell": 3}, "on_each_pair's_order": {"agree": 0, "disagree": 0, "too_close_to_tell": 3}, "mean_difference": 0.0, "mean_absolute_difference_as_percent_of_the_mean_size": null, "mean_absolute_difference_in_changes_between_members_as_percent_of_their_mean_size": null}, "LDA against r²SCAN+rVV10": {"on_each_member's_sign": {"agree": 0, "disagree": 0, "too_close_to_tell": 3}, "on_each_pair's_order": {"agree": 0, "disagree": 0, "too_close_to_tell": 3}, "mean_difference": 0.0, "mean_absolute_difference_as_percent_of_the_mean_size": null, "mean_absolute_difference_in_changes_between_members_as_percent_of_their_mean_size": null}, "HSE06 against r²SCAN+rVV10": {"on_each_member's_sign": {"agree": 0, "disagree": 0, "too_close_to_tell": 3}, "on_each_pair's_order": {"agree": 0, "disagree": 0, "too_close_to_tell": 3}, "mean_difference": 0.0, "mean_absolute_difference_as_percent_of_the_mean_size": null, "mean_absolute_difference_in_changes_between_members_as_percent_of_their_mean_size": null}}}, {"quantity": "the polar phase's gap, in eV", "methods_and_checks": ["DFT, from structures that the learned potential PET-MAD proposed. Each semilocal functional has its own relaxations, and any other method is a single point on those of r²SCAN+rVV10. A film is a bulk cell, strained from its own composition's stress-free polar phase. The gap counts a defect's level. The nearest checks against measurements follow. The HSE06 gap, against a film of Hf0.5Zr0.5O2: 6% too high on 1 value (mark 10%). This met our marks."], "members": [{"member": "Hf0.5Zr0.5O2", "r²SCAN+rVV10": 4.02, "r²SCAN": 4.09, "PBEsol": 3.61, "LDA": 3.58, "HSE06": 5.18}, {"member": "HfO2", "r²SCAN+rVV10": 4.09, "r²SCAN": 4.17, "PBEsol": 3.68, "LDA": 3.63, "HSE06": 5.26}, {"member": "ZrO2", "r²SCAN+rVV10": 3.93, "r²SCAN": 3.99, "PBEsol": 3.54, "LDA": 3.51, "HSE06": 5.08}], "agreement": {"margin": 0.03, "all methods": {"on_each_member's_sign": {"agree": 3, "disagree": 0}, "on_each_pair's_order": {"agree": 3, "disagree": 0}}, "r²SCAN against r²SCAN+rVV10": {"on_each_member's_sign": {"agree": 3, "disagree": 0}, "on_each_pair's_order": {"agree": 3, "disagree": 0}, "mean_difference": 0.07, "mean_absolute_difference_as_percent_of_the_mean_size": 1.7, "mean_absolute_difference_in_changes_between_members_as_percent_of_their_mean_size": 12.5}, "PBEsol against r²SCAN+rVV10": {"on_each_member's_sign": {"agree": 3, "disagree": 0}, "on_each_pair's_order": {"agree": 3, "disagree": 0}, "mean_difference": -0.403, "mean_absolute_difference_as_percent_of_the_mean_size": 10.0, "mean_absolute_difference_in_changes_between_members_as_percent_of_their_mean_size": 12.5}, "LDA against r²SCAN+rVV10": {"on_each_member's_sign": {"agree": 3, "disagree": 0}, "on_each_pair's_order": {"agree": 3, "disagree": 0}, "mean_difference": -0.44, "mean_absolute_difference_as_percent_of_the_mean_size": 11.0, "mean_absolute_difference_in_changes_between_members_as_percent_of_their_mean_size": 25.0}, "HSE06 against r²SCAN+rVV10": {"on_each_member's_sign": {"agree": 3, "disagree": 0}, "on_each_pair's_order": {"agree": 3, "disagree": 0}, "mean_difference": 1.16, "mean_absolute_difference_as_percent_of_the_mean_size": 28.9, "mean_absolute_difference_in_changes_between_members_as_percent_of_their_mean_size": 12.5}}}, {"quantity": "the barrier to uniform reversal by the tetragonal structure, in meV per formula unit", "methods_and_checks": ["DFT, from structures that the learned potential PET-MAD proposed. Each semilocal functional has its own relaxations, and any other method is a single point on those of r²SCAN+rVV10. A film is a bulk cell, strained from its own composition's stress-free polar phase. A barrier is its top over the starting state, so it leaves out the larger climb from any lower structure on the way. Barriers have no measured values. The nearest checks against measurements follow, for r²SCAN+rVV10. The steepest slope of a uniform reversal's energy against its polarisation, on the route where it's least, against the coercive fields along c of (111) HfO2 films with Ce, Y or Zr: 7.7 times as large on 5 values (mark 50%). This missed our marks. Films switch by nuclei and moving walls."], "members": [{"member": "Hf0.5Zr0.5O2", "r²SCAN+rVV10": 48.9, "r²SCAN": 46.4, "PBEsol": 45.8, "LDA": 44.5, "HSE06": 41.4}, {"member": "HfO2", "r²SCAN+rVV10": 61.0, "r²SCAN": 57.2, "PBEsol": 55.2, "LDA": 56.7, "HSE06": 48.0}, {"member": "ZrO2", "r²SCAN+rVV10": 31.2, "r²SCAN": 31.0, "PBEsol": 29.9, "LDA": 26.9, "HSE06": 27.0}], "agreement": {"margin": 2.0, "all methods": {"on_each_member's_sign": {"agree": 3, "disagree": 0}, "on_each_pair's_order": {"agree": 3, "disagree": 0}}, "r²SCAN against r²SCAN+rVV10": {"on_each_member's_sign": {"agree": 3, "disagree": 0}, "on_each_pair's_order": {"agree": 3, "disagree": 0}, "mean_difference": -2.17, "mean_absolute_difference_as_percent_of_the_mean_size": 4.6, "mean_absolute_difference_in_changes_between_members_as_percent_of_their_mean_size": 12.1}, "PBEsol against r²SCAN+rVV10": {"on_each_member's_sign": {"agree": 3, "disagree": 0}, "on_each_pair's_order": {"agree": 3, "disagree": 0}, "mean_difference": -3.4, "mean_absolute_difference_as_percent_of_the_mean_size": 7.2, "mean_absolute_difference_in_changes_between_members_as_percent_of_their_mean_size": 15.1}, "LDA against r²SCAN+rVV10": {"on_each_member's_sign": {"agree": 3, "disagree": 0}, "on_each_pair's_order": {"agree": 3, "disagree": 0}, "mean_difference": -4.33, "mean_absolute_difference_as_percent_of_the_mean_size": 9.2, "mean_absolute_difference_in_changes_between_members_as_percent_of_their_mean_size": 0.3}, "HSE06 against r²SCAN+rVV10": {"on_each_member's_sign": {"agree": 3, "disagree": 0}, "on_each_pair's_order": {"agree": 3, "disagree": 0}, "mean_difference": -8.23, "mean_absolute_difference_as_percent_of_the_mean_size": 17.5, "mean_absolute_difference_in_changes_between_members_as_percent_of_their_mean_size": 29.5}}}, {"quantity": "the barrier to uniform reversal across the cation planes, in meV per formula unit", "methods_and_checks": ["DFT, from structures that the learned potential PET-MAD proposed. Each semilocal functional has its own relaxations, and any other method is a single point on those of r²SCAN+rVV10. A film is a bulk cell, strained from its own composition's stress-free polar phase. A barrier is its top over the starting state, so it leaves out the larger climb from any lower structure on the way. Barriers have no measured values. The nearest checks against measurements follow, for r²SCAN+rVV10. The steepest slope of a uniform reversal's energy against its polarisation, on the route where it's least, against the coercive fields along c of (111) HfO2 films with Ce, Y or Zr: 7.7 times as large on 5 values (mark 50%). This missed our marks. Films switch by nuclei and moving walls."], "members": [{"member": "Hf0.5Zr0.5O2", "r²SCAN+rVV10": 135.9, "r²SCAN": 148.3, "PBEsol": 137.1, "LDA": 133.6, "HSE06": 164.0}, {"member": "HfO2", "r²SCAN+rVV10": 149.6, "r²SCAN": 162.4, "PBEsol": 149.6, "LDA": 146.0, "HSE06": 173.2}, {"member": "ZrO2", "r²SCAN+rVV10": 118.5, "r²SCAN": 130.2, "PBEsol": 123.8, "LDA": 119.8, "HSE06": 150.5}], "agreement": {"margin": 2.0, "all methods": {"on_each_member's_sign": {"agree": 3, "disagree": 0}, "on_each_pair's_order": {"agree": 3, "disagree": 0}}, "r²SCAN against r²SCAN+rVV10": {"on_each_member's_sign": {"agree": 3, "disagree": 0}, "on_each_pair's_order": {"agree": 3, "disagree": 0}, "mean_difference": 12.3, "mean_absolute_difference_as_percent_of_the_mean_size": 9.1, "mean_absolute_difference_in_changes_between_members_as_percent_of_their_mean_size": 3.5}, "PBEsol against r²SCAN+rVV10": {"on_each_member's_sign": {"agree": 3, "disagree": 0}, "on_each_pair's_order": {"agree": 3, "disagree": 0}, "mean_difference": 2.17, "mean_absolute_difference_as_percent_of_the_mean_size": 1.6, "mean_absolute_difference_in_changes_between_members_as_percent_of_their_mean_size": 17.0}, "LDA against r²SCAN+rVV10": {"on_each_member's_sign": {"agree": 3, "disagree": 0}, "on_each_pair's_order": {"agree": 3, "disagree": 0}, "mean_difference": -1.53, "mean_absolute_difference_as_percent_of_the_mean_size": 1.8, "mean_absolute_difference_in_changes_between_members_as_percent_of_their_mean_size": 15.8}, "HSE06 against r²SCAN+rVV10": {"on_each_member's_sign": {"agree": 3, "disagree": 0}, "on_each_pair's_order": {"agree": 3, "disagree": 0}, "mean_difference": 27.9, "mean_absolute_difference_as_percent_of_the_mean_size": 20.7, "mean_absolute_difference_in_changes_between_members_as_percent_of_their_mean_size": 27.0}}}, {"quantity": "the barrier on the lowest free path found, in meV per formula unit", "methods_and_checks": ["DFT, from structures that the learned potential PET-MAD proposed. Each semilocal functional has its own relaxations, and any other method is a single point on those of r²SCAN+rVV10. A film is a bulk cell, strained from its own composition's stress-free polar phase. A barrier is its top over the starting state, so it leaves out the larger climb from any lower structure on the way. On a free path the rows of atoms needn't reverse in step, so its barrier depends on the cell's size. The main method is r²SCAN+rVV10. The other methods have only the saddle that is highest in the main one. Barriers have no measured values. The nearest checks against measurements follow, for r²SCAN+rVV10. The steepest slope of a uniform reversal's energy against its polarisation, on the route where it's least, against the coercive fields along c of (111) HfO2 films with Ce, Y or Zr: 7.7 times as large on 5 values (mark 50%). This missed our marks. Films switch by nuclei and moving walls."], "members": [{"member": "Hf0.5Zr0.5O2", "r²SCAN+rVV10": 29.9, "r²SCAN": 29.6, "PBEsol": 27.3, "LDA": 30.0, "HSE06": 30.2}, {"member": "HfO2", "r²SCAN+rVV10": 29.3, "r²SCAN": 28.9, "PBEsol": 26.7, "LDA": 29.1, "HSE06": 27.3}, {"member": "ZrO2", "r²SCAN+rVV10": 24.5, "r²SCAN": 23.1, "PBEsol": 22.8, "LDA": 20.2, "HSE06": 21.5}], "agreement": {"margin": 2.0, "all methods": {"on_each_member's_sign": {"agree": 3, "disagree": 0}, "on_each_pair's_order": {"agree": 2, "disagree": 0, "too_close_to_tell": 1}}, "r²SCAN against r²SCAN+rVV10": {"on_each_member's_sign": {"agree": 3, "disagree": 0}, "on_each_pair's_order": {"agree": 2, "disagree": 0, "too_close_to_tell": 1}, "mean_difference": -0.7, "mean_absolute_difference_as_percent_of_the_mean_size": 2.5, "mean_absolute_difference_in_changes_between_members_as_percent_of_their_mean_size": 20.4}, "PBEsol against r²SCAN+rVV10": {"on_each_member's_sign": {"agree": 3, "disagree": 0}, "on_each_pair's_order": {"agree": 2, "disagree": 0, "too_close_to_tell": 1}, "mean_difference": -2.3, "mean_absolute_difference_as_percent_of_the_mean_size": 8.2, "mean_absolute_difference_in_changes_between_members_as_percent_of_their_mean_size": 16.7}, "LDA against r²SCAN+rVV10": {"on_each_member's_sign": {"agree": 3, "disagree": 0}, "on_each_pair's_order": {"agree": 2, "disagree": 0, "too_close_to_tell": 1}, "mean_difference": -1.47, "mean_absolute_difference_as_percent_of_the_mean_size": 5.5, "mean_absolute_difference_in_changes_between_members_as_percent_of_their_mean_size": 81.5}, "HSE06 against r²SCAN+rVV10": {"on_each_member's_sign": {"agree": 3, "disagree": 0}, "on_each_pair's_order": {"agree": 2, "disagree": 0, "too_close_to_tell": 1}, "mean_difference": -1.57, "mean_absolute_difference_as_percent_of_the_mean_size": 6.3, "mean_absolute_difference_in_changes_between_members_as_percent_of_their_mean_size": 61.1}}}, {"quantity": "the polarisation that reverses by the tetragonal structure, in μC/cm²", "methods_and_checks": ["DFT, from structures that the learned potential PET-MAD proposed. Each semilocal functional has its own relaxations, and any other method is a single point on those of r²SCAN+rVV10. A film is a bulk cell, strained from its own composition's stress-free polar phase. The nearest checks against measurements follow, for r²SCAN+rVV10. The polarisation by the tetragonal route, against spontaneous ones inferred from Y-doped HfO2 films: 12% off on 3 values (mark 20%). This met our marks. That polarisation, against √3 times the remanent one of (111) HfO2 films with Ce, Y or Zr: 2.1 times as large on 5 values (mark 20%); the changes are 46% off; 2 of 2 go the right way. This missed our marks. A remanent value counts only the part of a film that is polar and switches."], "members": [{"member": "Hf0.5Zr0.5O2", "r²SCAN+rVV10": 52.0, "r²SCAN": 50.3, "PBEsol": 52.5, "LDA": 54.1}, {"member": "HfO2", "r²SCAN+rVV10": 52.8, "r²SCAN": 51.1, "PBEsol": 53.0, "LDA": 55.3}, {"member": "ZrO2", "r²SCAN+rVV10": 51.7, "r²SCAN": 49.8, "PBEsol": 52.2, "LDA": 53.1}], "agreement": {"margin": 0.3, "all methods": {"on_each_member's_sign": {"agree": 3, "disagree": 0}, "on_each_pair's_order": {"agree": 2, "disagree": 0, "too_close_to_tell": 1}}, "r²SCAN against r²SCAN+rVV10": {"on_each_member's_sign": {"agree": 3, "disagree": 0}, "on_each_pair's_order": {"agree": 2, "disagree": 0, "too_close_to_tell": 1}, "mean_difference": -1.77, "mean_absolute_difference_as_percent_of_the_mean_size": 3.4, "mean_absolute_difference_in_changes_between_members_as_percent_of_their_mean_size": 18.2}, "PBEsol against r²SCAN+rVV10": {"on_each_member's_sign": {"agree": 3, "disagree": 0}, "on_each_pair's_order": {"agree": 2, "disagree": 0, "too_close_to_tell": 1}, "mean_difference": 0.4, "mean_absolute_difference_as_percent_of_the_mean_size": 0.8, "mean_absolute_difference_in_changes_between_members_as_percent_of_their_mean_size": 27.3}, "LDA against r²SCAN+rVV10": {"on_each_member's_sign": {"agree": 3, "disagree": 0}, "on_each_pair's_order": {"agree": 2, "disagree": 0, "too_close_to_tell": 1}, "mean_difference": 2.0, "mean_absolute_difference_as_percent_of_the_mean_size": 3.8, "mean_absolute_difference_in_changes_between_members_as_percent_of_their_mean_size": 100.0}}}, {"quantity": "the polarisation that reverses across the cation planes, in μC/cm²", "methods_and_checks": ["DFT, from structures that the learned potential PET-MAD proposed. Each semilocal functional has its own relaxations, and any other method is a single point on those of r²SCAN+rVV10. A film is a bulk cell, strained from its own composition's stress-free polar phase. The nearest checks against measurements follow, for r²SCAN+rVV10. The polarisation by the tetragonal route, against spontaneous ones inferred from Y-doped HfO2 films: 12% off on 3 values (mark 20%). This met our marks. That polarisation, against √3 times the remanent one of (111) HfO2 films with Ce, Y or Zr: 2.1 times as large on 5 values (mark 20%); the changes are 46% off; 2 of 2 go the right way. This missed our marks. A remanent value counts only the part of a film that is polar and switches."], "members": [{"member": "Hf0.5Zr0.5O2", "r²SCAN+rVV10": 64.5, "r²SCAN": 65.7, "PBEsol": 64.5, "LDA": 64.6}, {"member": "HfO2", "r²SCAN+rVV10": 64.8, "r²SCAN": 66.2, "PBEsol": 64.9, "LDA": 64.8}, {"member": "ZrO2", "r²SCAN+rVV10": 63.7, "r²SCAN": 65.1, "PBEsol": 63.9, "LDA": 64.2}], "agreement": {"margin": 0.3, "all methods": {"on_each_member's_sign": {"agree": 3, "disagree": 0}, "on_each_pair's_order": {"agree": 2, "disagree": 0, "too_close_to_tell": 1}}, "r²SCAN against r²SCAN+rVV10": {"on_each_member's_sign": {"agree": 3, "disagree": 0}, "on_each_pair's_order": {"agree": 2, "disagree": 0, "too_close_to_tell": 1}, "mean_difference": 1.33, "mean_absolute_difference_as_percent_of_the_mean_size": 2.1, "mean_absolute_difference_in_changes_between_members_as_percent_of_their_mean_size": 18.2}, "PBEsol against r²SCAN+rVV10": {"on_each_member's_sign": {"agree": 3, "disagree": 0}, "on_each_pair's_order": {"agree": 2, "disagree": 0, "too_close_to_tell": 1}, "mean_difference": 0.1, "mean_absolute_difference_as_percent_of_the_mean_size": 0.2, "mean_absolute_difference_in_changes_between_members_as_percent_of_their_mean_size": 18.2}, "LDA against r²SCAN+rVV10": {"on_each_member's_sign": {"agree": 3, "disagree": 0}, "on_each_pair's_order": {"agree": 2, "disagree": 0, "too_close_to_tell": 1}, "mean_difference": 0.2, "mean_absolute_difference_as_percent_of_the_mean_size": 0.3, "mean_absolute_difference_in_changes_between_members_as_percent_of_their_mean_size": 45.5}}}]}